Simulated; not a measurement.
{"film": "amorphous InGaZnO₄", "defect": "one F in place of an O", "series": "F atoms in place of O in amorphous InGaZnO₄, from site to site", "method": "Plane-wave PAW DFT in our DFT code, at the one k-point (¼, ¼, ¼) and at the film's own fixed lattice. r²SCAN found the structures, with the middle of a smooth cutoff at 330 eV in the searches and then at 540 eV. HSE06, DD-PBE0 and HISS are single points at those structures, at 510 eV. DD-PBE0 has 1/ε∞ = 0.276 of exact exchange, by the film's calculated ε∞, and HISS is a double range-separated hybrid. An even number of electrons was relaxed without spin, and then tested for a lower magnetic state in r²SCAN, but not in the hybrids. \"HSE06, relaxed\" is no single point, but has each structure converged again in HSE06. At each charge DFT relaxed starting structures about the site. Where a first round of those gave a form of the wanted sort, with an even number of electrons, a learned potential proposed more. The lowest form of that sort was taken, which needn't be the lowest in the cell. Where hops were searched, it then settled, step by step, into any lower minimum that it reaches with its charge kept, either over less than 0.2 eV or, if that minimum is no hop away, by a way no higher than its lowest hop. The film wasn't annealed about it. At +1 it's the ion F⁻ at the chosen O's site, or within 2.5 Å of it. At −1, r²SCAN searched for a form that traps two further electrons on metals, of which one lies within 4.2 Å of that site or of the ion. Where there is none, or the level (+1/−1) lies over the conduction edge, it's a shallow donor as far as this search shows, and any such trap is at most metastable. Its starts had the ion at or beside its site, so that form and level are for an ion that has had no time to diffuse away. Parting into a neutral vacancy and a distant ion is often lower, and is estimated apart, where both were calculated. That adds the vacancy's formation energy to that of the added ion that is its cell's lowest in r²SCAN, with no interaction or barrier. Charge 0 wasn't searched, since all three traps of one electron that we tested gave it to the band in a larger cell. A formation energy has the Fermi level at the same method's conduction edge, counts F from ½F₂ and O from ½O₂ at rest, and has Kumagai and Oba's correction for a charge's images. A level (q/q′) is the Fermi level at which those charges' lowest forms tie. Unless they say otherwise, levels are counted from the same method's conduction edge in the perfect cell, with its atoms at rest, so a positive one is in the band. The valence edge is that cell's highest filled level, and a level under it means that the holes would rather be in the band. Two charges' forms may lie at different places, and what is calculated from both then includes the energy of that move. The edges are from a 2×2×2 mesh through Γ. Electrons that spread over more than a quarter of the atoms are the band's, and give no value. Atoms' charges and spins, lengths and harmonic wavenumbers are r²SCAN's, the last with all but the defect's own atoms held. A free energy adds the ideal gases, those atoms' modes and an O₂'s spin states, less the chosen O's three modes for each O of the film that those atoms include or replace, and no other change in the film's vibrations or edges. To see whether the glass itself had relaxed, each of r²SCAN's forms was undone and relaxed, which can miss a gain. A form one hop away wasn't, and may include one. It's the end of a hop that was recorded, and others may end lower. In, Ga and Zn count as bonded to O, F or N within 2.65, 2.35 and 2.5 Å, and to Cl within 0.35 more. Two anions are bonded within 2.1 Å, or 2.3 with Cl. A metal's count of O leaves out an added O₂. Its bond to O is broken or made if it passes that length by 0.15 Å on both sides. Coordinates are in Å from the middle of the defect's anions, or from the O that has most of a lone hole, as are a form's distances to the chosen site and to other forms. The film's change leaves out any atom that is added or taken out, with its bonds.", "film's_making": "The film is modelled by 8 cubic, periodic and stoichiometric cells of 168 atoms, with no surface and no hydrogen of their own. A learned potential cooled each from a melt, at 10 K/ps from 1,900 to 700 K, at no pressure. r²SCAN relaxed the cells to zero pressure, though a cube keeps a shear stress of about 1 GPa, and aged them: it put a vacancy (neutral, and +2) or a proton at each O, or a hydride beside each metal atom, relaxed, undid that and relaxed again, and kept any form that was over 0.04 eV lower with no O–O or metal–metal bond. A wider search can still find lower ones. A sputtered or ALD film isn't made so, and its structure may differ.", "known_errors": "At 30 sites of ten such defects in three compositions, r²SCAN's search was repeated with up to twice the starts and other random shakes. Of their 55 forms, 51 kept their energy within 0.05 eV. The other four differed by 0.3 to 0.5 eV (20 to 35% of r²SCAN's mean gap), two each way, so a search can miss a lower form. The two that fell were among the five traps beside F or Cl, so the level (+1/−1) may well be too high, there by 0.15 eV. In cells four times as large, relaxed again in r²SCAN at the lower cutoff and with no new search, 55 formation energies moved by 0.13 eV, and 39 levels by 0.12 (root mean squares; both about 9% of that gap). Those of charged added O, of two holes and of two trapped electrons moved by up to 0.5. At the same structures, 16 r²SCAN levels differed in VASP by 0.04 eV, and 47 formation energies by 0.08 (root mean squares; 3 and 6% of that gap). From each method's conduction edge, 27 two-electron levels of added O, and of N, F or Cl in an O's place, lay on average 0.60 eV higher in r²SCAN than in the RPA with G₀W₀'s edge, and 0.42 higher in HSE06 (20 and 14% of G₀W₀'s gap). DD-PBE0's and HISS's differed from the RPA's by 2 and 4% of it (root mean squares).", "lab_check": "No energy or level of this defect in an amorphous film was compared with a measurement, so those and their trends with composition are unchecked. In crystals, the enthalpies of making ZnF₂ and GaF₃ from their metals' oxides and F₂, with O₂ given off, were compared with measured ones, at 298 K and with r²SCAN's harmonic modes. HSE06's were 2.5% off (0.05 eV for each F; a root mean square), within our bar of 0.2 eV, r²SCAN's and DD-PBE0's 3%, and HISS's 6%. In crystalline In₂O₃ and ZnO, r²SCAN's search found no form that traps further electrons. That agrees with measured films of In₂O₃ and (Mg,Zn)O, in which F is a shallow donor, though most of their F gives no carrier. HSE06's gap of amorphous InGaZnO₄ is 21% under measured ones, and DD-PBE0's and HISS's are 8 to 9% over.", "cell": {"atoms": "In24 Ga24 Zn24 O96", "side_Å": 12.96, "film's_density_g/cm³": 5.84}, "site": "cell 4, site 162 (InGaZn), an O that was chosen at random, apart from its cell's others", "that_O_in_the_perfect_film": {"its_metals_(and_how_many_O_each_has)": "Ga at 1.86 Å (4 O), Zn at 1.97 Å (5 O), In at 2.21 Å (6 O)", "Bader_charge_e": -1.32, "electron's_potential_energy_over_the_mean_at_O_eV": 0.04, "atoms_within_3.5_Å_of_it_xyz": "O 0.00 0.00 0.00; Ga -1.39 0.02 -1.24; Zn 0.07 -1.94 0.35; In -0.19 1.22 1.84; Ga 0.56 2.25 -1.41; O 1.11 -2.00 -1.64; O -1.07 1.62 -2.04; O 0.30 2.80 0.39; O -2.00 -1.67 1.30; O 1.66 -1.86 1.64; Ga 2.03 -0.48 -2.18; O 2.01 1.30 1.95; In 2.99 -0.28 0.99; O -3.13 -0.05 -0.58; O -1.57 -1.36 -2.45; O -2.30 1.38 1.80; O 1.58 1.25 -2.57; O -0.30 -0.32 3.35"}, "cell's_gap_eV": {"r²SCAN": 1.54, "HSE06": 2.65, "DD-PBE0": 3.6, "HISS": 3.55, "HSE06, relaxed": 2.73}, "calculated_static_permittivity_in_the_correction": 13.1, "charges": [{"charge": "+1", "starting_structures": "24", "it_is": "a fluoride ion", "its_anions": [{"atom": "F", "its_metals_(and_how_many_O_each_has)": "Ga at 1.91 Å (3 O), Zn at 2.29 Å (4 O), In at 2.50 Å (5 O)", "Bader_charge_e": -0.81}], "from_the_chosen_site_Å": 0.24, "film's_change": {"furthest_move": "Zn by 1.37 Å", "move_over_0.5_Å": "2 Zn, 5 O and 3 Ga", "bonds_broken": "1 In–O, 3 Ga–O and 2 Zn–O", "bonds_made": "1 Ga–O and 4 Zn–O"}, "atoms_within_3.5_Å_xyz": "F 0.00 0.00 0.00; Ga -1.42 0.02 -1.28; Zn 0.72 -2.12 0.44; In 0.03 1.37 2.10; O -0.94 1.63 -1.95; O 1.24 -1.82 -1.60; Ga 0.63 2.37 -1.32; O 1.84 -1.24 1.69; O -1.91 -1.53 1.42; O 0.51 2.76 0.51; O -3.03 0.02 -0.47; Ga 2.26 -0.35 -2.11; O -2.08 1.45 1.89; O -1.56 -1.35 -2.46; O 1.78 1.39 -2.36; In 3.20 0.18 1.02; Ga -3.16 -0.07 1.46; O -0.64 -3.42 -0.17", "its_own_atoms'_wavenumbers_cm⁻¹": [390, 240, 198], "formation_energy_eV": {"r²SCAN": -0.84, "HSE06": -0.73, "DD-PBE0": -0.36, "HISS": -0.58, "HSE06, relaxed": -0.7}, "of_which_the_images'_correction_in_r²SCAN_eV": 0.12, "to_add_for_a_free_energy_eV": {"against": "1 bar of F₂ and 0.2 bar of O₂"}}, {"charge": "−1", "starting_structures": "49, of which 34 shared their charge with a band, or had no bond to hold it", "it_is": "a fluoride ion, with two electrons trapped near it", "its_anions": [{"atom": "F", "its_metals_(and_how_many_O_each_has)": "Zn at 2.04 Å (4 O), In at 2.26 Å (5 O), In at 2.64 Å (5 O)", "Bader_charge_e": -0.81}], "trapped_electrons": {"of_the_highest_filled_level": "Ga with 2 O has 31% (and gains 0.93 e), Zn with 4 O has 6% (and gains 0.10 e)", "closest_of_those_metals": "Ga–Zn at 2.86 Å, against 4.81 in the perfect film"}, "from_the_chosen_site_Å": 0.49, "film's_change": {"furthest_move": "Ga by 2.49 Å", "move_over_0.5_Å": "1 Ga, 1 O and 1 Zn", "bonds_broken": "1 Ga–O"}, "atoms_within_3.5_Å_xyz": "F 0.00 0.00 0.00; Zn -0.46 -1.98 0.15; In -0.62 1.21 1.81; Ga -0.01 2.05 -1.53; In 2.48 -0.34 0.84; O -0.18 2.66 0.26; O 1.20 -1.95 1.47; O 1.58 1.27 1.86; O 0.59 -2.04 -1.75; Ga 1.60 -0.57 -2.32; O -1.54 1.34 -2.30; O -2.31 -1.71 1.07; O 1.17 1.17 -2.65; O 2.98 -0.48 -1.10; O -0.73 -0.41 3.20; O -2.72 1.31 1.73", "its_own_atoms'_wavenumbers_cm⁻¹": [356, 237, 174], "trapped_electrons'_Kohn–Sham_level_from_the_conduction_edge_eV": {"r²SCAN": 0.08, "HSE06": -0.35, "DD-PBE0": -1.15, "HISS": -0.71, "HSE06, relaxed": -0.69}, "formation_energy_eV": {"r²SCAN": 1.01, "HSE06": 0.95, "DD-PBE0": 0.63, "HISS": 0.99, "HSE06, relaxed": 0.88}, "of_which_the_images'_correction_in_r²SCAN_eV": 0.09, "to_add_for_a_free_energy_eV": {"against": "1 bar of F₂ and 0.2 bar of O₂", "100 °C": -0.08}}], "between_the_charges'_forms_in_r²SCAN_Å": {"+1 and −1": 0.7}, "levels_from_the_conduction_edge_eV": {"(+1/−1)": {"r²SCAN": 0.93, "HSE06": 0.84, "DD-PBE0": 0.5, "HISS": 0.79, "HSE06, relaxed": 0.79}}, "stablest_of_these_charges_at_the_conduction_edge,_before_any_hop": {"r²SCAN": "+1", "HSE06": "+1", "DD-PBE0": "+1", "HISS": "+1", "HSE06, relaxed": "+1"}, "those_methods_agree_on_it": true, "formation_energy_of_this_site's_bare_vacancy,_before_any_settling_elsewhere,_by_charge_eV": {"+2": {"r²SCAN": 3.87, "HSE06": 4.05, "DD-PBE0": 4.89, "HISS": 4.96, "HSE06, relaxed": 4.09}, "0": {"r²SCAN": 4.07, "HSE06": 3.87, "DD-PBE0": 3.93, "HISS": 4.2, "HSE06, relaxed": 3.87}}, "energy_of_filling_it_from_½F₂,_with_electrons_at_the_conduction_edge_eV": {"from charge 0 to +1": {"r²SCAN": -4.91, "HSE06": -4.6, "DD-PBE0": -4.29, "HISS": -4.78, "HSE06, relaxed": -4.57}, "from charge +2 to +1": {"r²SCAN": -4.71, "HSE06": -4.78, "DD-PBE0": -5.24, "HISS": -5.54, "HSE06, relaxed": -4.79}}, "if_it_parts_into_that_vacancy_and_a_distant_ion": {"added_ions_compared_in_this_cell": 4, "formation_energy_of_the_lowest_at_−1_eV": {"r²SCAN": -3.43, "HSE06": -3.41, "DD-PBE0": -3.87, "HISS": -4.14, "HSE06, relaxed": -3.43}, "its_sum_with_the_neutral_vacancy's_eV": {"r²SCAN": 0.64, "HSE06": 0.47, "DD-PBE0": 0.06, "HISS": 0.06, "HSE06, relaxed": 0.44}, "that_sum_over_the_searched_form_at_−1_eV": {"r²SCAN": -0.37, "HSE06": -0.49, "DD-PBE0": -0.57, "HISS": -0.93, "HSE06, relaxed": -0.44}, "level_(+1/−1)_with_that_sum,_from_the_conduction_edge_eV": {"r²SCAN": 0.74, "HSE06": 0.6, "DD-PBE0": 0.21, "HISS": 0.32, "HSE06, relaxed": 0.57}}, "notes": ["At charge +1, this is the form into which it settled while its hops were searched, 0.03 eV under the first search's lowest in r²SCAN. ", "At charge +1, the film doesn't go back once the defect is undone, but in r²SCAN stays 0.20 eV over where it began.", "At charge −1, in r²SCAN, the highest filled level lies over the conduction edge or within 0.3 eV of it, so in a larger cell the band may take its electrons.", "At charge −1, the film doesn't go back once the defect is undone, but in r²SCAN stays 0.48 eV over where it began.", "In r²SCAN, HSE06, DD-PBE0, HISS and relaxed HSE06 it's a shallow donor here, unless the ion can leave its site behind, and this form at −1 is at most metastable."], "note_on_the_runs": "A run of rough relaxations has up to four, with the time of all and the steps of the longest.", "run_times": ["rough r²SCAN relaxations of a search, in our DFT code, 38 runs (168 atoms): 55 to 2,193 s each on 4 vCPUs (AMD EPYC, Intel Xeon).", "relaxations with a learned potential, and not DFT (168 atoms): 8 s on one shared H100.", "r²SCAN relaxation and single point, in our DFT code, 5 runs (168 atoms): 153 to 445 s each on 8 vCPUs (AMD EPYC, Intel Xeon).", "single points in HSE06, DD-PBE0, HISS, with the search for lower states, in our DFT code, 3 runs (168 atoms): 42 to 53 s each on one H100.", "HSE06 relaxation and single point, in our DFT code, 3 runs (168 atoms): 26 to 34 s each on one H100.", "r²SCAN force constants by finite differences, in our DFT code, 4 runs (168 atoms): 190 to 587 s each on 8 vCPUs (AMD EPYC, Intel Xeon).", "the molecule F₂ in each method, with its modes, in our DFT code (2 atoms): 120 s on 8 vCPUs (AMD EPYC).", "the molecule O₂ in each method, in our DFT code (2 atoms): 231 s on 8 vCPUs (AMD EPYC).", "r²SCAN relaxation and single point, in our DFT code (168 atoms): 13 s on one H200.", "single points in HSE06, DD-PBE0, HISS, with the search for lower states, in our DFT code (168 atoms): 51 s on one H200.", "HSE06 relaxation and single point, in our DFT code (168 atoms): 25 s on one H200.", "single points in r²SCAN, HSE06, DD-PBE0, HISS, with the search for lower states, in our DFT code (168 atoms): 118 s on one H200.", "single points in HSE06, with the search for lower states, in our DFT code (168 atoms): 38 s on one H200."]}